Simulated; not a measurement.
{"material": "P6₃/mcm Zr₅Ge₃(0001) on Fm-3m Ac(111)", "family": "joints between two conductors", "design": {"substrate": "Ac", "film": "Zr5Ge3", "fit": 1}, "method": "One abrupt interface between two stoichiometric slabs in vacuum, at 0 K, with the film strained to the substrate. Indices are on the axes of each space group's standard setting. Each crystal was relaxed beforehand in r²SCAN+rVV10 in VASP. The learned potential PET-MAD ranked its faces and endings, and with D3 chose the arrangement, and but for magnetic metals and some other magnets set the film's thinning and inner displacements and each slab's far face, which DFT holds as they are. r²SCAN+rVV10 in our DFT code (PAW, 480 eV, dipole correction) relaxed up to 6 Å on each side of the interface, and the same atoms of each slab alone, for up to three pairs of endings. The values are those of the pair with the highest work of separation less the cost of its two cuts, which is the potential's less what the bare slabs gain in DFT.", "check_against_measurements": {"summary": "The works were compared with published values for 30 pairs. The 6 pairs of solid elements, whose values rest on estimated surface energies, were 0.27 J/m² off (root mean square), but the 24 of a metal on a carbide, nitride or boride, mostly measured as liquid drops and then raised by 28% (the median by which the solid metals' calculated surface energies exceed their liquids' measured surface tensions), were 1.3 J/m² too high on average, and their differences hardly beat predicting none (1.15 against 1.26 J/m²). The work functions of 41 faces, nearly all of elements, were 0.31 eV off, and 0.11 eV too low on average. Works between other compounds, and the distance, are unchecked. About a fifth of the library was added after this comparison: most of its magnets, ordered alloys and semimetals, every crystal of over 24 atoms, and those with Pr, Nd or a noble gas.", "properties": {"work of separation": {"bar": "missed, with an error in a change of 1.18 J/m², against a bar of 0.45 and 1.44 for predicting no change", "least_change_taken_as_resolved": "1.45 J/m²"}, "contact potential": {"bar": "missed, with an error in a change of 0.41 eV, against a bar of 0.30 and 0.82 for predicting no change", "least_change_taken_as_resolved": "0.45 eV"}}}, "warnings": ["Nothing tests whether the two crystals would react, or whether this interface could be grown. Other faces, endings or oxygen contents can give very different values."], "substrate": {"formula": "Ac", "space_group": "Fm-3m", "lattice_lengths_A": [5.657, 5.657, 5.657], "face": "(111)", "cells_in_the_ending": 1, "outer_planes_before_relaxing": "Ac, Ac at 3.3 Å", "bare_work_function_eV": 3.14}, "film": {"formula": "Zr5Ge3", "space_group": "P6_3/mcm", "lattice_lengths_A": [8.062, 8.062, 5.594], "face": "(0001)", "cells_in_the_ending": 1, "outer_planes_before_relaxing": "Zr, Zr₃Ge₃ at 1.4 Å, Zr₂ at 2.8 Å", "note": "The lattice lengths are the unstrained crystal's, and the bare levels the strained film's.", "bare_work_function_eV": 3.06}, "fit": "1 cell of Zr₅Ge₃(0001) on 4 of Ac(111), with [1-210] along [10-1], in 55.4 Å² and 56 atoms; the film is strained by −0.8% and −0.8% in the plane and +0.5% along its normal", "values": {"work_of_separation_J_per_m2": 2.22, "shortest_distance_across_A": 3.05, "contact_potential_eV": -0.07}, "standard_errors": {"work_of_separation_J_per_m2": 0.08, "contact_potential_eV": 0.49, "shortest_distance_across_A": 0.04}, "definitions": {"work_of_separation_J_per_m2": "The energy to part the interface into two relaxed slabs, with the film still strained.", "shortest_distance_across_A": "The shortest distance between an atom of the substrate and one of the film.", "contact_potential_eV": "The film's work function less the substrate's, on the bare faces that join.", "standard_errors": "Rough allowances for tied endings, a field in a slab, charge in r²SCAN's bands or a semimetal's gap on the k-mesh. They aren't statistical, and leave out the method's own error."}, "search": ["the learned potential PET-MAD, with D3's dispersion, relaxed 32 placings of 3 pairs of endings, and has a work of separation of 2.43 J/m² for this one", "Zr₅Ge₃ ends, before relaxing and in one cell of its face, in Zr, Zr₃Ge₃ at 1.4 Å, Zr₂ at 2.8 Å"], "other_endings": ["in the same DFT with Zr₅Ge₃ ending in Zr₂, Zr₃Ge₃ at 1.4 Å, Zr₂ at 2.8 Å, which ranks 0.10 J/m² behind: contact potential −0.20 eV and work of separation 2.10 J/m² (its joined cell's furthest atom, of Ac, moved 1.11 Å)", "in the same DFT with Zr₅Ge₃ ending in Zr₃Ge₃, Zr₂ at 1.4 Å, Zr₃Ge₃ at 2.8 Å, which ranks 0.12 J/m² behind: contact potential +0.92 eV and work of separation 2.07 J/m² (its joined cell's furthest atom, of Ac, moved 0.64 Å)", "another pair of endings ties with the first, in this ranking or in the potential's alone, so its values could have come first"], "bonding": "shortest distance across 3.05 Å (Zr–Ac, the film's atom first); contacts within 1.17 times their covalent radii and 0.7 Å of both atoms' shortest: Zr–Ac 18.0 per nm² at 3.05–3.99 Å, Ge–Ac 10.8 per nm² at 3.34–3.53 Å", "structure": {"cell_A": [[8.0, 0.0, 0.0], [-4.0, 6.929, 0.0], [0.0, 0.0, 38.4]], "symbols": "Ac Ac Ac Ac Ac Ac Ac Ac Ac Ac Ac Ac Ac Ac Ac Ac Zr Zr Zr Zr Ge Ge Ge Zr Zr Zr Zr Zr Ge Ge Ge Zr Zr Zr Zr Zr Ge Ge Ge Zr Zr Zr Zr Zr Ge Ge Ge Zr Zr Zr Zr Zr Ge Ge Ge Zr", "substrate_atoms": 16, "positions_from_the_learned_potential_A": [[7.97, 0.01, 6.71], [1.98, 1.15, 9.81], [0.05, 2.3, 12.77], [7.61, 0.35, 16.0], [5.97, 3.48, 6.71], [-0.02, 4.62, 9.81], [-1.89, 5.92, 13.06], [-1.87, 3.68, 15.99], [3.97, 0.01, 6.71], [5.99, 1.15, 9.81], [4.18, 2.23, 13.06], [3.87, 0.08, 16.87], [1.97, 3.48, 6.71], [3.98, 4.62, 9.81], [2.05, 5.67, 12.96], [1.77, 3.27, 15.97], [3.85, 4.72, 31.69], [0.84, 4.12, 30.19], [0.85, 0.69, 30.19], [5.87, 2.4, 30.19], [2.31, 6.59, 30.4], [-1.75, 5.12, 30.4], [3.01, 2.44, 30.4], [3.85, 0.09, 29.14], [3.85, 4.72, 28.92], [6.85, 0.64, 27.56], [-1.17, 4.16, 27.56], [1.88, 2.41, 27.56], [1.4, 5.12, 27.57], [-2.56, 6.64, 27.57], [4.72, 2.38, 27.57], [3.85, 4.72, 26.14], [3.85, 0.1, 26.14], [0.87, 4.16, 24.74], [0.87, 0.65, 24.74], [5.83, 2.4, 24.74], [2.3, 6.64, 24.74], [-1.7, 5.1, 24.74], [2.96, 2.41, 24.74], [3.86, 0.09, 23.33], [3.86, 4.72, 23.34], [6.85, 0.65, 21.93], [-1.16, 4.15, 21.93], [1.88, 2.41, 21.92], [1.4, 5.12, 21.92], [-2.57, 6.64, 21.93], [4.74, 2.39, 21.93], [3.85, 4.71, 20.55], [3.86, 0.1, 20.43], [0.84, 4.1, 19.25], [0.84, 0.7, 19.26], [5.9, 2.42, 19.26], [2.28, 6.61, 19.09], [-1.71, 5.14, 19.1], [3.02, 2.4, 19.08], [3.85, 4.72, 17.81]], "relaxed_positions_A": [[7.97, 0.01, 6.71], [1.98, 1.15, 9.81], [0.05, 2.37, 13.01], [8.02, 0.07, 16.26], [5.97, 3.48, 6.71], [-0.02, 4.62, 9.81], [-1.89, 5.85, 13.21], [-1.69, 3.3, 16.24], [3.97, 0.01, 6.71], [5.99, 1.15, 9.81], [3.95, 2.4, 13.16], [4.07, -0.04, 17.08], [1.97, 3.48, 6.71], [3.98, 4.62, 9.81], [1.91, 5.94, 13.16], [1.91, 3.19, 16.28], [4.06, 4.57, 32.03], [1.04, 3.98, 30.53], [1.06, 0.55, 30.53], [6.08, 2.25, 30.53], [2.52, 6.45, 30.74], [-1.54, 4.97, 30.75], [3.21, 2.3, 30.74], [4.06, -0.05, 29.48], [4.06, 4.57, 29.26], [7.05, 0.5, 27.9], [-0.96, 4.01, 27.9], [2.08, 2.27, 27.9], [1.6, 4.98, 27.91], [-2.36, 6.49, 27.91], [4.93, 2.24, 27.91], [4.06, 4.57, 26.49], [4.06, -0.05, 26.49], [1.07, 4.02, 25.08], [1.07, 0.5, 25.08], [6.04, 2.26, 25.08], [2.5, 6.5, 25.08], [-1.5, 4.95, 25.08], [3.17, 2.26, 25.08], [4.06, -0.05, 23.67], [4.07, 4.57, 23.67], [7.06, 0.51, 22.26], [-0.96, 4.03, 22.26], [2.11, 2.27, 22.27], [1.62, 4.98, 22.27], [-2.37, 6.5, 22.28], [4.95, 2.25, 22.28], [4.08, 4.57, 20.86], [4.05, -0.05, 20.76], [1.06, 3.97, 19.61], [1.05, 0.53, 19.61], [6.05, 2.26, 19.61], [2.48, 6.47, 19.37], [-1.49, 4.99, 19.33], [3.2, 2.24, 19.39], [4.05, 4.53, 18.06]], "largest_force_eV_per_A": 0.071}, "run_times": ["structure search with the learned potential PET-MAD and D3 (56 atoms): 134 s on 16 vCPUs (AMD EPYC).", "r²SCAN+rVV10 relaxation of a slab in our DFT code, 4 runs (16 to 56 atoms): 73 to 1,347 s each on 16 vCPUs (AMD EPYC, Intel Xeon).", "r²SCAN+rVV10 single point of a slab in our DFT code, 4 runs (16 to 56 atoms): 114 to 1,173 s each on 16 vCPUs (AMD EPYC, Intel Xeon).", "r²SCAN+rVV10 relaxation of a slab in our DFT code, 3 runs (40 atoms): 37 to 61 s each on 16 vCPUs (AMD EPYC, Intel Xeon).", "r²SCAN+rVV10 single point of a slab in our DFT code, 3 runs (40 atoms): 64 to 82 s each on 16 vCPUs (AMD EPYC, Intel Xeon)."]}